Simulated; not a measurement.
{"material": "amorphous SiO₂/largely crystalline HfO₂ with an oxide layer of 50% Ca and 50% Mg, at 10.9×10¹⁴ cations/cm²", "family": "thinner and thicker dipole layers between amorphous silica and largely crystalline hafnia", "design": {"dopant": "Ca", "codopant": "Mg", "share": 50, "cations": 12}, "added_cations_1e14_per_cm2": {"Ca": 5.44, "Mg": 5.44}, "method": "Learned potentials made this structure. NEP89 quenched the two films, and PET-MAD relaxed them, and then, with every mass set to 25 u, melted the middle of the stack at 5000 K, held it at 3200 K for 4.5 ps, cooled it to 1400 K in 9 ps and then to 100 K, and relaxed it. r²SCAN at 500 eV (PAW, Γ point, dipole correction) then relaxed it for up to 12 steps, towards 0.12 eV/Å. Atoms tagged 0 stayed where the potentials put them, and those tagged 2 moved as one body. The undoped stacks' and crystalline oxides' values were calculated beforehand in the DFT code, with the same PAW files. A threshold shift is the vacuum step of a blank, which is the same stack with a layer of HfO₂, less this stack's. The blank's layer has as many cations as this one. What HSE06 adds to the blank is taken from a blank with eight. No cell was tested for whether bonds still join the silica to the hafnia.", "check_against_measurements": "At this dose the method failed its check. With La, Al and Y, mean shifts from the blank were 0.37 V off, where predicting no shift gives 0.29, though the three came out in the measured order. From the stack with no layer, which wasn't the check's zero, they were 0.20 V off. The measured values were interpolated or scaled from other doses, and the other elements and quantities are unchecked at this one. No measured shift was compared for Ca. Measured with Mg alone, in other stacks: −0.2 V (Ritzenthaler et al., ICICDT 2015) and −0.5 V (Sato et al., VLSI Symposium 2008), both at unknown doses.", "limits": "There is no silicon channel, gate metal or fixed charge, and the layer was put at the interface by hand. The potentials have no explicit long-range electrostatics. PET-MAD's energies favour large dipoles more than r²SCAN's do, so it probably exaggerates differences between layers. The slab's free faces can set its gap. The melt's height is fixed by an assumed volume for each oxide, which the added thickness mostly repeats.", "note": "This is one small glass. Its step scatters from glass to glass by 0.6 to 1.2 V, depending on the layer, so only the mean of many is a prediction. A state's shares are as the DFT code divides it among the atoms, and another division would give other shares.", "zero_of_the_shifts": "The blank only adds HfO₂ to HfO₂, which should shift nothing, yet its vacuum step lies 0.41 ± 0.05 V from that of the stack with no layer, for an unknown cause. So the zero of these shifts is unsure by about that much, and those from the blank were mostly more negative than the measured ones.", "threshold_shift_of_all_cells_V": {"mean": -1.0, "standard_error": 0.08, "cells": 127, "mean_from_the_stack_with_no_layer": -0.579}, "r2SCAN": {"vacuum_step_hafnia_less_silica_eV": 0.353, "slab_gap_eV": 3.187, "highest_filled_state_shares": {"Si": 0.0, "O": 0.93, "Hf": 0.03, "Ca": 0.03, "Mg": 0.0}, "lowest_empty_state_shares": {"Si": 0.27, "O": 0.64, "Hf": 0.02, "Ca": 0.05, "Mg": 0.02}, "threshold_shift_V": -1.058, "largest_force_left_eV_per_angstrom": 0.044, "dopants": {"Ca": {"effective_coordination_number": 4.41, "oxygen_bond_angstrom": 2.307, "share_of_its_oxygens_on_Si": 0.4, "share_of_its_oxygens_on_Hf": 0.6}, "Mg": {"effective_coordination_number": 4.31, "oxygen_bond_angstrom": 2.018, "share_of_its_oxygens_on_Si": 0.38, "share_of_its_oxygens_on_Hf": 0.76}}, "Si_O_Si_bridges": 40, "oxygens_on_one_Si": 15, "O_O_bonds": 0}, "structure_from_the_learned_potentials": {"cell_angstrom": [10.5, 10.5, 29.0], "elements": "Si Si O O Si O Si O O O O O Si O O O Si O O O O Si O O Si O O O O O Si O O O O O O Si O O Si O O O Si O O O O O O Si O Si O O O Si O Si Si O Si Si Si Si Si O Si O Si O O O O Hf O Hf O O Hf O O Hf Hf Hf O Hf Hf O Hf O O O O O O O O Hf Hf O O O Hf Hf O Hf O O O O O Hf O O Hf Hf O O O Hf O O O O O Hf O O O Hf Hf O O O O Hf Hf Hf O O O O Ca O O Ca O Mg Ca Mg Ca Mg O O O Ca Mg O Ca O Mg Mg O O O O", "tags": "111011001010100101001111001110011000111011100111001000000111101000000110222122221111121121111222212122212212221121122211112111211122212211212121111111111111111111111111", "positions_angstrom": [[0.111, 8.017, 10.989], [1.291, 5.019, 11.204], [9.493, 7.674, 9.855], [8.092, 8.083, 7.634], [0.298, 3.034, 8.961], [5.38, 0.051, 12.846], [3.524, 4.917, 7.66], [3.116, 3.634, 6.715], [10.077, 2.226, 10.176], [4.098, 6.416, 5.168], [3.644, 4.295, 9.132], [0.769, 2.7, 5.739], [2.086, 10.166, 11.455], [2.774, 8.664, 6.138], [2.64, 6.227, 7.301], [7.868, 3.817, 10.476], [5.498, 5.743, 5.8], [2.969, 5.064, 11.385], [1.29, 6.825, 5.212], [4.812, 10.078, 5.732], [5.153, 9.866, 10.323], [6.001, 6.382, 11.895], [0.971, 6.644, 11.264], [4.838, 3.161, 11.46], [6.309, 0.128, 5.926], [5.06, 5.32, 7.307], [1.97, 8.374, 15.294], [5.635, 7.939, 12.025], [5.614, 5.522, 13.139], [6.863, 2.955, 7.369], [2.055, 2.389, 6.695], [5.092, 1.7, 9.102], [3.26, 9.125, 12.056], [10.346, 6.828, 7.553], [1.585, 2.335, 8.253], [8.13, 5.674, 8.647], [8.153, 1.662, 11.996], [6.918, 2.606, 15.3], [0.702, 4.377, 12.514], [6.619, 6.899, 5.744], [8.521, 2.302, 10.594], [2.927, 0.685, 10.454], [5.628, 5.483, 10.425], [3.594, 10.123, 8.167], [2.75, 7.057, 5.907], [7.702, 1.476, 9.486], [7.592, 6.311, 11.382], [8.408, 3.145, 15.266], [6.418, 1.572, 5.167], [9.166, 7.465, 5.312], [0.795, 4.413, 9.728], [3.431, 10.082, 6.561], [10.021, 4.987, 5.802], [7.791, 7.989, 6.027], [2.642, 0.963, 6.197], [6.151, 4.342, 5.193], [6.517, 0.387, 7.511], [2.592, 9.443, 16.354], [1.137, 9.183, 10.515], [4.181, 0.374, 9.47], [4.21, 4.331, 10.632], [9.66, 3.036, 7.722], [7.419, 5.286, 10.095], [9.029, 7.041, 8.474], [10.364, 6.546, 5.942], [6.956, 3.012, 5.736], [6.589, 1.735, 8.397], [8.534, 3.008, 5.34], [9.867, 3.431, 6.147], [9.01, 9.654, 14.844], [4.852, 9.388, 11.862], [7.341, 9.453, 5.474], [5.966, 7.378, 23.827], [8.358, 9.127, 21.82], [3.158, 0.377, 23.774], [5.656, 3.906, 18.292], [5.636, 2.128, 22.016], [9.775, 0.374, 22.305], [5.965, 0.378, 23.827], [3.108, 9.129, 21.818], [0.285, 7.233, 18.692], [7.063, 7.885, 15.756], [4.1, 2.301, 17.979], [3.076, 2.262, 19.718], [0.336, 3.785, 18.482], [7.109, 9.127, 23.404], [4.096, 5.34, 17.901], [8.09, 2.222, 19.696], [4.524, 7.378, 22.3], [6.744, 2.217, 18.144], [2.91, 8.903, 19.718], [1.515, 1.73, 18.628], [9.969, 7.747, 17.017], [5.636, 5.627, 22.015], [3.108, 2.129, 21.818], [0.716, 0.374, 23.83], [3.108, 5.631, 21.818], [8.788, 9.913, 17.862], [8.406, 3.879, 23.779], [8.018, 5.722, 19.699], [1.861, 5.625, 23.405], [5.965, 3.879, 23.829], [0.386, 9.126, 22.017], [9.508, 2.219, 18.156], [7.11, 5.627, 23.405], [1.861, 2.125, 23.405], [6.103, 2.632, 13.85], [7.11, 2.127, 23.406], [0.716, 3.876, 23.833], [3.156, 3.877, 23.773], [3.13, 5.362, 14.834], [4.281, 7.382, 20.043], [8.357, 2.129, 21.821], [4.576, 4.092, 14.375], [6.283, 9.531, 17.971], [3.157, 7.378, 23.776], [9.773, 7.375, 22.305], [4.524, 3.879, 22.301], [3.24, 8.695, 17.68], [9.554, 3.78, 20.216], [4.365, 3.9, 20.117], [3.014, 5.623, 19.659], [0.385, 5.626, 22.018], [9.476, 7.359, 20.174], [1.819, 7.211, 20.106], [6.855, 5.517, 17.936], [0.385, 2.126, 22.02], [7.504, 9.721, 16.304], [1.823, 3.917, 19.87], [0.995, 9.278, 19.092], [0.717, 7.375, 23.83], [1.862, 9.124, 23.404], [9.773, 3.875, 22.306], [1.255, 3.514, 16.58], [8.406, 7.378, 23.78], [8.407, 0.376, 23.778], [6.854, 0.52, 20.092], [7.806, 9.358, 19.677], [4.525, 0.379, 22.302], [0.028, 0.397, 18.378], [5.636, 9.128, 22.014], [9.486, 0.396, 20.165], [8.357, 5.63, 21.82], [6.973, 3.968, 19.946], [8.488, 6.088, 16.405], [1.526, 5.707, 18.119], [3.65, 0.057, 15.9], [9.668, 0.197, 12.967], [9.526, 5.44, 18.308], [0.097, 8.932, 15.703], [10.397, 3.936, 14.574], [4.759, 0.91, 14.585], [8.423, 7.593, 13.751], [2.617, 1.882, 16.484], [7.028, 7.502, 19.653], [9.862, 8.488, 12.321], [6.605, 0.987, 15.633], [1.552, 6.699, 13.806], [6.122, 1.807, 12.131], [1.198, 10.393, 16.632], [5.481, 7.389, 17.893], [1.273, 0.391, 12.584], [2.558, 5.049, 16.638], [5.479, 0.725, 18.567], [3.92, 0.323, 19.989], [5.84, 3.733, 16.004], [3.534, 2.508, 14.779], [9.92, 6.176, 14.584]]}, "structure_after_r2SCAN": {"cell_angstrom": [10.5, 10.5, 29.0], "elements": "Si Si O O Si O Si O O O O O Si O O O Si O O O O Si O O Si O O O O O Si O O O O O O Si O O Si O O O Si O O O O O O Si O Si O O O Si O Si Si O Si Si Si Si Si O Si O Si O O O O Hf O Hf O O Hf O O Hf Hf Hf O Hf Hf O Hf O O O O O O O O Hf Hf O O O Hf Hf O Hf O O O O O Hf O O Hf Hf O O O Hf O O O O O Hf O O O Hf Hf O O O O Hf Hf Hf O O O O Ca O O Ca O Mg Ca Mg Ca Mg O O O Ca Mg O Ca O Mg Mg O O O O", "tags": "111011001010100101001111001110011000111011100111001000000111101000000110222122221111121121111222212122212212221121122211112111211122212211212121111111111111111111111111", "positions_angstrom": [[0.155, 8.024, 10.958], [1.333, 5.027, 11.167], [9.514, 7.675, 9.842], [8.092, 8.083, 7.634], [0.306, 3.046, 8.956], [5.425, 0.062, 12.829], [3.524, 4.917, 7.66], [3.116, 3.634, 6.715], [10.092, 2.222, 10.155], [4.098, 6.416, 5.168], [3.655, 4.299, 9.122], [0.769, 2.7, 5.739], [2.088, 10.203, 11.402], [2.774, 8.664, 6.138], [2.64, 6.227, 7.301], [7.932, 3.849, 10.5], [5.498, 5.743, 5.8], [3.011, 5.081, 11.358], [1.29, 6.825, 5.212], [4.812, 10.078, 5.732], [5.177, 9.948, 10.301], [6.005, 6.419, 11.869], [1.016, 6.65, 11.217], [4.901, 3.14, 11.378], [6.309, 0.128, 5.926], [5.06, 5.32, 7.307], [2.066, 8.395, 15.216], [5.616, 7.967, 11.942], [5.598, 5.549, 13.095], [6.863, 2.955, 7.369], [2.055, 2.389, 6.695], [5.064, 1.735, 9.023], [3.274, 9.184, 11.998], [10.346, 6.828, 7.553], [1.585, 2.335, 8.253], [8.13, 5.674, 8.647], [8.187, 1.664, 11.99], [7.016, 2.621, 15.264], [0.748, 4.338, 12.446], [6.619, 6.899, 5.744], [8.547, 2.323, 10.601], [2.916, 0.738, 10.408], [5.658, 5.487, 10.398], [3.594, 10.123, 8.167], [2.75, 7.057, 5.907], [7.68, 1.515, 9.508], [7.601, 6.342, 11.376], [8.496, 3.186, 15.222], [6.418, 1.572, 5.167], [9.166, 7.465, 5.312], [0.813, 4.434, 9.684], [3.431, 10.082, 6.561], [10.021, 4.987, 5.802], [7.791, 7.989, 6.027], [2.642, 0.963, 6.197], [6.151, 4.342, 5.193], [6.517, 0.387, 7.511], [2.689, 9.434, 16.307], [1.166, 9.196, 10.455], [4.175, 0.419, 9.448], [4.245, 4.333, 10.615], [9.66, 3.036, 7.722], [7.438, 5.298, 10.107], [9.029, 7.041, 8.474], [10.364, 6.546, 5.942], [6.956, 3.012, 5.736], [6.589, 1.735, 8.397], [8.534, 3.008, 5.34], [9.867, 3.431, 6.147], [9.111, 9.646, 14.812], [4.867, 9.433, 11.827], [7.341, 9.453, 5.474], [6.031, 7.346, 23.779], [8.423, 9.095, 21.772], [3.223, 0.345, 23.726], [5.735, 3.884, 18.274], [5.702, 2.096, 21.968], [9.84, 0.342, 22.257], [6.03, 0.346, 23.779], [3.174, 9.096, 21.769], [0.366, 7.218, 18.659], [7.201, 7.852, 15.672], [4.169, 2.286, 17.932], [3.152, 2.237, 19.678], [0.414, 3.753, 18.471], [7.174, 9.095, 23.356], [4.174, 5.308, 17.865], [8.161, 2.184, 19.649], [4.589, 7.345, 22.252], [6.812, 2.185, 18.096], [2.981, 8.881, 19.682], [1.581, 1.711, 18.6], [10.103, 7.685, 16.942], [5.702, 5.595, 21.967], [3.173, 2.096, 21.77], [0.781, 0.342, 23.782], [3.173, 5.598, 21.77], [8.89, 9.852, 17.791], [8.471, 3.846, 23.731], [8.091, 5.698, 19.658], [1.926, 5.592, 23.357], [6.03, 3.846, 23.781], [0.451, 9.094, 21.969], [9.577, 2.187, 18.106], [7.176, 5.594, 23.357], [1.926, 2.093, 23.357], [6.192, 2.68, 13.815], [7.175, 2.094, 23.357], [0.781, 3.843, 23.785], [3.222, 3.845, 23.725], [3.195, 5.353, 14.829], [4.346, 7.354, 19.983], [8.423, 2.096, 21.773], [4.652, 4.099, 14.397], [6.358, 9.5, 17.876], [3.223, 7.346, 23.728], [9.838, 7.343, 22.257], [4.59, 3.846, 22.253], [3.308, 8.665, 17.626], [9.629, 3.737, 20.163], [4.44, 3.869, 20.074], [3.082, 5.602, 19.63], [0.451, 5.593, 21.97], [9.525, 7.369, 20.112], [1.882, 7.192, 20.077], [6.94, 5.495, 17.896], [0.45, 2.094, 21.972], [7.582, 9.691, 16.262], [1.901, 3.887, 19.841], [1.082, 9.268, 19.051], [0.782, 7.343, 23.782], [1.927, 9.092, 23.356], [9.839, 3.843, 22.258], [1.332, 3.493, 16.542], [8.472, 7.346, 23.732], [8.472, 0.344, 23.73], [6.94, 0.467, 20.027], [7.911, 9.311, 19.643], [4.59, 0.347, 22.254], [0.1, 0.378, 18.334], [5.701, 9.096, 21.966], [9.567, 0.357, 20.106], [8.423, 5.597, 21.772], [7.052, 3.937, 19.905], [8.6, 6.031, 16.377], [1.598, 5.676, 18.106], [3.749, 0.05, 15.864], [9.69, 0.205, 12.959], [9.61, 5.422, 18.289], [0.196, 8.939, 15.68], [10.52, 3.9, 14.545], [4.852, 0.927, 14.581], [8.542, 7.557, 13.744], [2.695, 1.876, 16.468], [7.089, 7.479, 19.599], [9.921, 8.506, 12.287], [6.728, 0.997, 15.561], [1.653, 6.69, 13.805], [6.17, 1.817, 12.13], [1.297, 10.381, 16.594], [5.55, 7.356, 17.871], [1.274, 0.44, 12.516], [2.627, 5.031, 16.632], [5.555, 0.678, 18.522], [3.992, 0.29, 19.93], [5.936, 3.728, 15.986], [3.619, 2.507, 14.737], [10.036, 6.129, 14.521]]}, "run_times": ["melt and quench of 2 cells with the learned potential PET-MAD, 64 runs (168 atoms): 3,122 to 6,261 s each on 4 vCPUs (AMD EPYC, Intel Xeon).", "r²SCAN relaxation, 127 runs (168 atoms): 114 to 1,164 s each on 16 vCPUs (AMD EPYC, Intel Xeon).", "HSE06 single point, 4 runs (168 atoms): 612 to 856 s each on 16 vCPUs (AMD EPYC, Intel Xeon)."]}